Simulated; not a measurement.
{"formula": "Ba2LaNbO6", "space_group": "P2_1/c", "property": "orbital make-up of the electronic states", "method": {"name": "r²SCAN, with Löwdin's projections of the states", "program": "our DFT code", "known_error": "In our tests on 61 crystals, our DFT code and VASP agreed within 0.05 eV on a centre and 1 point on a share nine times in ten, but another choice of orbitals often changes a share by 10 to 60% of itself, and typically moves a centre by 0.1 eV, or by 0.3 for an early metal's d and 0.7 for a metal's p."}, "notes": ["Our DFT code projects the states on free atoms' orbitals, made orthogonal by Löwdin's method, and our own script averages over energy, so counts and shares are approximate.", "A shell's centre is the mean energy of the middle 80% of its filled states, over all its element's atoms, and its marks are the means around their 10% and 90% points. Its count includes its share of the bonds, so a formally empty shell has one too.", "What a shell has below the lowest energy that is counted, as in the 2s bands of N, O and F, is left out, so its count can be short.", "Energies are from the valence-band top, and states are counted down to −12 eV, or −17 for Ba 5p. A shell may have gaps between its marks, so its centre is a mean and needn't be a level. Weight in a distant band can pull a mark far out, and the centre too.", "The shares of the highest filled and the lowest empty state are means over any states that are degenerate with them. Those within 0.3 eV can differ, since a flatter band nearby can outweigh that state.", "The rest of the states lies in shells that aren't named, such as most elements' outer s, or in no orbital, as between the atoms. Most metals' empty p shells aren't projected on, so their neighbours' counts and shares take in part of that weight.", "The empty d shell of Ba is projected on for the shares, and not for the counts.", "The d shells of Ba and La are wide enough to take in part of the neighbours' states, so their weight in the filled states can be too high.", "The f shell of La is empty in the free atom, so its count is mixed in from other states, and its weight in the filled states depends much on the projection.", "These states are calculated without spin–orbit coupling, which would split Ba 5p.", "The remaining notes are on the crystal's structure and ground state.", "In a wide-gap oxide of Ti, V, Nb, Ta, Mo or W, the gap in r²SCAN is typically 0 to 15% below the measured edge of absorption, by our tests."], "structure": {"cell": {"a": 6.163, "b": 6.097, "c": 10.537, "beta": 125.14}, "sites": [["Ba", "4e", 0.2585, 0.0098, 0.7519], ["La", "2a", 0, 0, 0], ["Nb", "2d", 0.5, 0, 0.5], ["O", "4e", 0.2022, 0.0065, 0.2736], ["O", "4e", 0.3017, 0.7186, 0.0389], ["O", "4e", 0.3266, 0.2433, 0.5395]], "relaxed_in": "r²SCAN", "starting_structure": "a calculated one from the Alexandria database"}, "values": {"filled_shells": {"Ba 5p": {"electrons_per_atom": 5.9, "centre_eV": -10.7, "lower_mark_eV": -10.9, "upper_mark_eV": -10.1}, "La 5d": {"electrons_per_atom": 1.3, "centre_eV": -2.14, "lower_mark_eV": -5.6, "upper_mark_eV": -0.8}, "La 4f": {"electrons_per_atom": 0.3, "centre_eV": -1.1, "lower_mark_eV": -2.9, "upper_mark_eV": -0.3}, "Nb 4d": {"electrons_per_atom": 2.5, "centre_eV": -2.98, "lower_mark_eV": -3.6, "upper_mark_eV": -2.5}, "O 2p": {"electrons_per_atom": 5.0, "centre_eV": -1.46, "lower_mark_eV": -3.1, "upper_mark_eV": -0.3}}, "shares_within_0.3_eV_of_the_valence_band_top_percent": {"O 2p": 92, "Ba 5d": 2, "La 4f": 1, "the rest": 4}, "shares_within_0.3_eV_of_the_conduction_band_bottom_percent": {"Nb 4d": 59, "La 5d": 21, "Ba 5d": 8, "O 2p": 8, "La 4f": 1, "the rest": 3}, "shares_of_the_highest_filled_state_percent": {"O 2p": 94, "Ba 5d": 1, "the rest": 4}, "shares_of_the_lowest_empty_state_percent": {"Nb 4d": 61, "La 5d": 24, "Ba 5d": 9, "O 2p": 3, "the rest": 3}}, "ground_state": {"method": "r²SCAN", "program": "our DFT code", "energy_above_hull_meV_per_atom": 0, "magnetic_order": "none"}, "notes_on_the_results": {"notes": ["The highest energy at which Ba 5p holds most of the states is −10.53 eV, and the next band begins 6.75 eV above that."]}, "run_times": {"this_property": ["Our DFT code, r²SCAN single point with density of states, 2 runs (20 atoms, 48 k-points, 567-point k-mesh for the density of states): 42 to 44 s each on 16 vCPUs (AMD EPYC).", "Of these, the runs added for the analysis of the shells (methods run: r²SCAN) used 11 vCPU-minutes.", "Of these, the runs added for the analysis of the band edges (methods run: r²SCAN) used 12 vCPU-minutes.", "A calculation may also rest on runs that weren't added for it."]}}